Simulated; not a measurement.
{"material": "HfB₂ on GaAs(001)", "family": "semiconductors under one contact", "design": {"semiconductor": "GaAs", "face": "(001)", "contact": "HfB2"}, "name": "HfB₂ on GaAs(001)", "semiconductor": "GaAs", "semiconductor_face": "(001)", "contact": "HfB2", "contact_structure": "AlB₂ type", "contact_space_group": "P6/mmm", "spin": "none, so any magnetic order is left out", "terminating_element": null, "segregated_element": null, "method": "Periodic cells of alternating semiconductor and contact, each with two interfaces and its own orientation of the contact, which takes the strain. The learned potential PET-MAD chose each cell's endings and arrangement. Our DFT code then relaxed all but the semiconductor's middle in r²SCAN (PAW, 480 eV). A barrier joins r²SCAN's Fermi level to the bulk's HSE06 band edges through the electrostatic potential in that middle, with spin–orbit coupling in the valence edge. It and the interface energy are means of the cell's two interfaces. The interface energy is against the bulk semiconductor and the strained contact, whose strain energy is the learned potential's, at the chemical potentials given, which are in the middle of any range that is left free, and against the pure element for any added atoms. That with no reservoir has each cell at the potentials that favour it least, of those that the two crystals allow. A relaxation has settled once its forces are under 0.12 eV/Å and the next step promises under 0.03 eV, or once they are under 0.35 eV/Å and two steps have gained under 0.03 eV.", "check_against_measurements": {"summary": "The calculated electron barriers were compared with 84 published values, for cleanly laid metals and a few silicides on 16 semiconductors, and their difference between two semiconductors under one contact was 0.42 eV off (root mean square), or 0.38 eV without two partly finished cases. Diamond, SiC, GaN and ZnO were then set aside, as their barriers had been 0.6 to 1.2 eV off in separate checks of changing the contact, and on the other eleven it was 0.30 eV off, against 0.58 eV for predicting none, with barriers that were 0.16 eV too low on average, and nearly 0.4 eV on ZnS, ZnTe and CdTe. The difference between two contacts on one III–V crystal was worse than predicting none, and so was that between two nitrides or other such compounds on Si or Ge. On Ge, counting a later comparison, six of the seven contacts that were calculated under 0.35 eV measure 0.49 to 0.60. The ordered alloys, InAs, GaSb, AlSb, AlP, BP, BAs, BeTe, CdSe, the polar faces of CdS, compound contacts on any of these but Si and Ge, hole barriers, interface energies and the effect of changing the face are unchecked.", "properties": {"electron barrier": {"bar": "missed, with an error in a change of 0.42 eV, against a bar of 0.40 and 1.50 for predicting no change, once two partly finished cases are counted", "least_change_taken_as_resolved": "0.45 eV"}}, "failed": {"a barrier's change between two contacts on one III–V crystal": "an error in a change of 0.22 eV, against a bar of 0.40 and 0.17 for predicting no change", "a barrier's change between two nitrides or other such compounds on Si or Ge": "an error in a change of 0.36 eV, against a bar of 0.40 and 0.26 for predicting no change"}}, "notes": ["with one cell, the barrier is that of the arrangement found, and another search could give a different one", "arsenic's chemical potential is against its layers as r²SCAN relaxed them, which lie much further apart than in grey arsenic", "every interface is clean and at 0 K; the search lets the outer 3 to 4 Å of each crystal mix, which for a reactive metal can take up most or all of the contact, as that may be only 11 Å thick", "the search is short and can miss the lowest arrangement, and the barriers have no image lowering or band bending", "the k-mesh is shifted to leave out the zone's centre, so states at a band's very edge aren't sampled; a negative barrier means that the Fermi level lies in the band, and its size is rough", "VASP supplied the band edges' small steps from the k-mesh to the true extrema, and the spin–orbit shift"], "caution": "Some of these results are doubtful; see the notes after them.", "electron_barrier_eV": 0.32, "hole_barrier_eV": 0.9, "hse06_band_gap_eV": 1.23, "interface_energy_J_per_m2": 1.66, "interface_energy_with_no_reservoir_J_per_m2": 3.32, "values_are": "means over the cells", "cells_without_a_result": 0, "barrier_standard_error_eV": 0.14, "barrier_standard_error_is": "from the 0.14 eV by which such a contact's cells usually scatter", "chemical_potentials_against_the_elements_eV": {"Ga": -0.45, "As": -0.45, "Hf": -1.6, "B": -0.8}, "cells": [{"contact_face": "(0001)", "contact_strains_percent": [4.4, 0.4], "area_angstrom2": 80.4, "formula": "As45B72Ga40Hf45", "electron_barrier_eV": 0.32, "hole_barrier_eV": 0.9, "interface_energy_J_per_m2": 1.66, "k_mesh": [6, 2, 1], "largest_force_eV_per_angstrom": 0.08, "relaxation_settled": true, "thickest_mixed_layer_angstrom": 0.0, "contact_atoms": 117, "contact_atoms_over_3.6_angstrom_from_the_semiconductors": 99, "structure_from_the_learned_potential": {"lattice_angstrom": [[4.01, 4.01, 0.0], [-12.029, 8.019, 0.0], [-6.89, 2.904, 40.465]], "species": ["B", "B", "B", "B", "B", "B", "B", "B", "B", "B", "B", "B", "B", "B", "B", "B", "B", "B", "Hf", "Hf", "Hf", "Hf", "Hf", "Hf", "Hf", "Hf", "Hf", "As", "As", "As", "As", "As", "Ga", "Ga", "Ga", "Ga", "Ga", "As", "As", "As", "As", "As", "Ga", "Ga", "Ga", "Ga", "Ga", "As", "As", "As", "As", "As", "Ga", "Ga", "Ga", "Ga", "Ga", "As", "As", "As", "As", "As", "Ga", "Ga", "Ga", "Ga", "Ga", "As", "As", "As", "As", "As", "Ga", "Ga", "Ga", "Ga", "Ga", "As", "As", "As", "As", "As", "Ga", "Ga", "Ga", "Ga", "Ga", "As", "As", "As", "As", "As", "Ga", "Ga", "Ga", "Ga", "Ga", "As", "As", "As", "As", "As", "Ga", "Ga", "Ga", "Ga", "Ga", "As", "As", "As", "As", "As", "Hf", "Hf", "Hf", "Hf", "Hf", "Hf", "Hf", "Hf", "Hf", "B", "B", "B", "B", "B", "B", "B", "B", "B", "B", "B", "B", "B", "B", "B", "B", "B", "B", "Hf", "Hf", "Hf", "Hf", "Hf", "Hf", "Hf", "Hf", "Hf", "B", "B", "B", "B", "B", "B", "B", "B", "B", "B", "B", "B", "B", "B", "B", "B", "B", "B", "Hf", "Hf", "Hf", "Hf", "Hf", "Hf", "Hf", "Hf", "Hf", "B", "B", "B", "B", "B", "B", "B", "B", "B", "B", "B", "B", "B", "B", "B", "B", "B", "B", "Hf", "Hf", "Hf", "Hf", "Hf", "Hf", "Hf", "Hf", "Hf"], "cartesian_positions_angstrom": [[-10.257, 7.561, -15.084], [2.233, 4.451, -15.083], [-7.127, 8.465, -15.08], [-0.897, 3.547, -15.078], [-0.432, 1.789, -15.077], [-8.475, 7.103, -15.077], [-2.678, 3.995, -15.073], [-7.592, 10.223, -15.079], [-9.349, 10.686, -15.077], [1.325, 1.326, -15.077], [-5.347, 8.017, -15.074], [0.452, 4.91, -15.075], [-8.013, 5.361, -15.074], [-0.011, 6.653, -15.073], [-6.237, 4.895, -15.069], [-1.788, 7.117, -15.068], [-4.886, 6.236, -15.065], [-3.139, 5.777, -15.065], [-8.918, 8.859, -13.45], [0.894, 3.156, -13.448], [-1.363, 5.321, -13.443], [-6.661, 6.695, -13.443], [-4.447, 4.395, -13.409], [-3.579, 7.623, -13.409], [4.008, 4.002, -13.408], [-5.822, 9.801, -13.396], [-2.199, 2.216, -13.394], [-7.925, 10.163, -11.399], [-0.095, 1.836, -11.398], [-0.005, 6.262, -11.383], [-8.013, 5.748, -11.385], [-4.006, 6.005, -11.365], [-10.026, 10.024, -10.014], [-2.022, 6.029, -9.907], [-5.996, 5.994, -9.91], [-5.99, 9.993, -9.898], [-2.03, 2.025, -9.897], [-9.996, 8.031, -8.562], [1.98, 3.99, -8.557], [-1.977, 4.023, -8.505], [-6.039, 7.997, -8.505], [-2.003, 8.017, -8.49], [-12.026, 8.017, -7.139], [-3.993, 4.013, -7.086], [-4.024, 8.013, -7.085], [0.016, 3.999, -7.076], [-8.034, 8.026, -7.078], [0.0, 1.985, -5.69], [-8.025, 6.011, -5.681], [-8.019, 10.038, -5.69], [0.006, 6.013, -5.68], [-4.009, 6.012, -5.675], [-6.015, 10.024, -4.253], [-2.005, 6.015, -4.253], [-6.015, 6.015, -4.253], [2.005, 2.005, -4.253], [-2.005, 2.005, -4.253], [-10.024, 8.019, -2.835], [-6.015, 4.01, -2.835], [-6.015, 8.019, -2.835], [2.005, 4.01, -2.835], [-2.005, 4.01, -2.835], [-4.01, 8.019, -1.418], [0.0, 4.01, -1.418], [-4.01, 4.01, -1.418], [-8.019, 8.019, -1.418], [0.0, 0.0, -1.418], [-8.019, 6.015, 0.0], [0.0, 6.015, 0.0], [-4.01, 6.015, 0.0], [-8.019, 10.024, 0.0], [0.0, 2.005, 0.0], [-2.005, 6.015, 1.418], [2.005, 2.005, 1.418], [-2.005, 2.005, 1.418], [-6.015, 6.015, 1.418], [-6.015, 10.024, 1.418], [-2.005, 8.019, 2.835], [2.005, 4.01, 2.835], [-2.005, 4.01, 2.835], [-6.015, 8.019, 2.835], [-10.024, 8.019, 2.835], [0.0, 4.01, 4.253], [-8.019, 8.019, 4.253], [0.0, 0.0, 4.253], [-4.01, 4.01, 4.253], [-4.01, 8.019, 4.253], [0.0, 6.019, 5.679], [-8.021, 10.018, 5.68], [-0.0, 2.004, 5.674], [-4.027, 6.014, 5.688], [-8.004, 6.014, 5.69], [-6.008, 10.012, 7.077], [-2.015, 6.032, 7.075], [-10.029, 10.012, 7.085], [-2.001, 2.021, 7.084], [-6.015, 6.016, 7.138], [2.003, 4.011, 8.488], [-1.99, 4.036, 8.501], [-10.045, 7.996, 8.505], [-6.002, 8.045, 8.556], [-2.02, 7.993, 8.558], [-8.048, 8.045, 9.895], [-3.985, 3.984, 9.896], [0.013, 3.995, 9.902], [-0.021, 0.027, 9.909], [-4.012, 8.022, 10.006], [0.008, 2.014, 11.363], [0.268, 6.008, 11.382], [-8.26, 10.033, 11.386], [-4.146, 5.923, 11.396], [-7.86, 6.108, 11.396], [-3.787, 3.812, 13.396], [-8.231, 8.208, 13.396], [-6.006, 6.011, 13.405], [1.624, 2.434, 13.407], [-1.605, 1.566, 13.406], [-0.679, 4.65, 13.441], [-7.324, 11.38, 13.446], [-5.158, 9.126, 13.45], [-2.843, 6.907, 13.45], [-0.22, 2.873, 15.063], [0.24, 1.127, 15.065], [1.121, 4.224, 15.069], [2.908, 3.785, 15.07], [0.655, 6.001, 15.072], [-8.656, 10.027, 15.073], [-2.002, 3.334, 15.073], [-6.915, 9.566, 15.077], [-1.086, 6.463, 15.076], [-4.67, 7.337, 15.077], [-4.207, 5.58, 15.078], [-3.329, 8.693, 15.078], [-10.008, 8.684, 15.076], [-7.802, 6.44, 15.078], [-2.45, 5.115, 15.08], [-9.56, 6.904, 15.081], [-6.455, 7.784, 15.084], [-5.555, 4.236, 15.084], [-7.342, 11.359, 16.79], [-8.233, 8.238, 16.795], [-1.551, 1.556, 16.786], [1.57, 2.446, 16.787], [-3.777, 3.783, 16.794], [-0.659, 4.671, 16.788], [-6.005, 6.011, 16.794], [-2.884, 6.902, 16.792], [-5.116, 9.128, 16.793], [-6.9, 9.57, 18.513], [-7.791, 6.45, 18.513], [2.901, 3.778, 18.51], [-10.019, 8.679, 18.511], [0.674, 6.004, 18.511], [-0.216, 2.886, 18.51], [-5.563, 4.223, 18.512], [-2.443, 5.114, 18.512], [-4.672, 7.342, 18.514], [-9.562, 6.907, 18.514], [-6.442, 7.798, 18.513], [0.24, 1.116, 18.511], [-8.67, 10.026, 18.512], [-1.986, 3.342, 18.511], [1.132, 4.233, 18.51], [-4.214, 5.571, 18.513], [-1.096, 6.46, 18.512], [-3.324, 8.689, 18.514], [-7.341, 11.358, 20.235], [-8.232, 8.24, 20.234], [-1.548, 1.556, 20.232], [1.57, 2.447, 20.234], [-3.775, 3.783, 20.232], [-0.656, 4.674, 20.234], [-6.004, 6.012, 20.232], [-2.885, 6.902, 20.235], [-5.113, 9.131, 20.236], [-6.9, 9.571, 21.955], [-7.79, 6.453, 21.954], [2.904, 3.778, 21.956], [-10.018, 8.68, 21.956], [0.676, 6.006, 21.953], [-0.215, 2.887, 21.955], [-5.561, 4.225, 21.952], [-2.443, 5.115, 21.953], [-4.671, 7.343, 21.954], [-9.56, 6.909, 21.956], [-6.442, 7.799, 21.954], [0.242, 1.116, 21.956], [-8.67, 10.028, 21.957], [-1.986, 3.343, 21.953], [1.134, 4.235, 21.955], [-4.214, 5.571, 21.953], [-1.094, 6.463, 21.954], [-3.322, 8.691, 21.954], [-7.339, 11.358, 23.682], [-8.233, 8.241, 23.68], [-1.545, 1.558, 23.679], [1.571, 2.45, 23.682], [-3.776, 3.784, 23.676], [-0.657, 4.676, 23.673], [-6.002, 6.015, 23.677], [-2.884, 6.904, 23.674], [-5.111, 9.132, 23.674]]}, "structure_relaxed_in_r2scan": {"lattice_angstrom": [[4.01, 4.01, 0.0], [-12.029, 8.019, 0.0], [-6.891, 2.897, 40.447]], "species": ["B", "B", "B", "B", "B", "B", "B", "B", "B", "B", "B", "B", "B", "B", "B", "B", "B", "B", "Hf", "Hf", "Hf", "Hf", "Hf", "Hf", "Hf", "Hf", "Hf", "As", "As", "As", "As", "As", "Ga", "Ga", "Ga", "Ga", "Ga", "As", "As", "As", "As", "As", "Ga", "Ga", "Ga", "Ga", "Ga", "As", "As", "As", "As", "As", "Ga", "Ga", "Ga", "Ga", "Ga", "As", "As", "As", "As", "As", "Ga", "Ga", "Ga", "Ga", "Ga", "As", "As", "As", "As", "As", "Ga", "Ga", "Ga", "Ga", "Ga", "As", "As", "As", "As", "As", "Ga", "Ga", "Ga", "Ga", "Ga", "As", "As", "As", "As", "As", "Ga", "Ga", "Ga", "Ga", "Ga", "As", "As", "As", "As", "As", "Ga", "Ga", "Ga", "Ga", "Ga", "As", "As", "As", "As", "As", "Hf", "Hf", "Hf", "Hf", "Hf", "Hf", "Hf", "Hf", "Hf", "B", "B", "B", "B", "B", "B", "B", "B", "B", "B", "B", "B", "B", "B", "B", "B", "B", "B", "Hf", "Hf", "Hf", "Hf", "Hf", "Hf", "Hf", "Hf", "Hf", "B", "B", "B", "B", "B", "B", "B", "B", "B", "B", "B", "B", "B", "B", "B", "B", "B", "B", "Hf", "Hf", "Hf", "Hf", "Hf", "Hf", "Hf", "Hf", "Hf", "B", "B", "B", "B", "B", "B", "B", "B", "B", "B", "B", "B", "B", "B", "B", "B", "B", "B", "Hf", "Hf", "Hf", "Hf", "Hf", "Hf", "Hf", "Hf", "Hf"], "cartesian_positions_angstrom": [[-10.255, 7.564, -15.074], [2.229, 4.454, -15.073], [-7.128, 8.464, -15.056], [-0.898, 3.555, -15.057], [-0.432, 1.796, -15.073], [-8.475, 7.114, -15.063], [-2.681, 3.994, -15.048], [-7.594, 10.222, -15.074], [-9.35, 10.696, -15.076], [1.321, 1.322, -15.076], [-5.346, 8.025, -15.047], [0.449, 4.905, -15.062], [-8.009, 5.367, -15.06], [-0.018, 6.652, -15.06], [-6.237, 4.899, -15.063], [-1.79, 7.119, -15.063], [-4.885, 6.248, -15.053], [-3.143, 5.771, -15.053], [-8.931, 8.895, -13.427], [0.9, 3.126, -13.423], [-1.366, 5.342, -13.393], [-6.661, 6.677, -13.391], [-4.464, 4.403, -13.417], [-3.563, 7.616, -13.417], [4.006, 4.003, -13.45], [-5.824, 9.824, -13.378], [-2.2, 2.198, -13.38], [-7.897, 10.181, -11.378], [-0.114, 1.801, -11.378], [-0.017, 6.381, -11.366], [-8.001, 5.622, -11.365], [-4.007, 6.002, -11.341], [-10.024, 10.024, -10.017], [-2.022, 6.016, -9.907], [-5.996, 6.007, -9.911], [-5.965, 9.974, -9.903], [-2.045, 2.049, -9.907], [-9.99, 8.022, -8.558], [1.974, 4.004, -8.556], [-1.976, 4.021, -8.476], [-6.038, 8.001, -8.476], [-2.003, 8.018, -8.489], [-12.027, 8.017, -7.153], [-4.002, 4.008, -7.084], [-4.014, 8.015, -7.083], [0.018, 3.993, -7.069], [-8.034, 8.031, -7.07], [0.004, 1.98, -5.679], [-8.024, 6.015, -5.669], [-8.023, 10.044, -5.679], [0.005, 6.01, -5.669], [-4.009, 6.012, -5.664], [-6.015, 10.024, -4.253], [-2.005, 6.015, -4.253], [-6.015, 6.015, -4.253], [2.005, 2.005, -4.253], [-2.005, 2.005, -4.253], [-10.024, 8.019, -2.835], [-6.015, 4.01, -2.835], [-6.015, 8.019, -2.835], [2.005, 4.01, -2.835], [-2.005, 4.01, -2.835], [-4.01, 8.019, -1.418], [0.0, 4.01, -1.418], [-4.01, 4.01, -1.418], [-8.019, 8.019, -1.418], [0.0, 0.0, -1.418], [-8.019, 6.015, 0.0], [0.0, 6.015, 0.0], [-4.01, 6.015, 0.0], [-8.019, 10.024, 0.0], [0.0, 2.005, 0.0], [-2.005, 6.015, 1.418], [2.005, 2.005, 1.418], [-2.005, 2.005, 1.418], [-6.015, 6.015, 1.418], [-6.015, 10.024, 1.418], [-2.005, 8.019, 2.835], [2.005, 4.01, 2.835], [-2.005, 4.01, 2.835], [-6.015, 8.019, 2.835], [-10.024, 8.019, 2.835], [0.0, 4.01, 4.253], [-8.019, 8.019, 4.253], [0.0, 0.0, 4.253], [-4.01, 4.01, 4.253], [-4.01, 8.019, 4.253], [-0.003, 6.02, 5.67], [-8.017, 10.019, 5.67], [0.0, 2.005, 5.665], [-4.032, 6.019, 5.68], [-7.998, 6.011, 5.68], [-6.0, 10.011, 7.073], [-2.02, 6.032, 7.072], [-10.026, 10.018, 7.086], [-2.003, 2.013, 7.084], [-6.014, 6.016, 7.154], [2.006, 4.012, 8.491], [-1.99, 4.037, 8.478], [-10.04, 7.996, 8.481], [-6.008, 8.053, 8.558], [-2.008, 7.989, 8.56], [-8.063, 8.068, 9.905], [-3.963, 3.966, 9.91], [0.005, 3.994, 9.91], [-0.007, 0.023, 9.916], [-4.008, 8.022, 10.022], [0.006, 2.013, 11.347], [0.383, 5.998, 11.37], [-8.395, 10.042, 11.371], [-4.187, 5.9, 11.382], [-7.841, 6.138, 11.382], [-3.801, 3.812, 13.391], [-8.206, 8.21, 13.39], [-6.006, 6.01, 13.456], [1.617, 2.452, 13.424], [-1.596, 1.549, 13.42], [-0.657, 4.651, 13.4], [-7.341, 11.378, 13.399], [-5.121, 9.113, 13.428], [-2.873, 6.914, 13.428], [-0.227, 2.872, 15.06], [0.249, 1.128, 15.06], [1.119, 4.226, 15.07], [2.912, 3.785, 15.07], [0.656, 5.995, 15.067], [-8.653, 10.035, 15.067], [-2.005, 3.334, 15.056], [-6.903, 9.566, 15.067], [-1.094, 6.463, 15.067], [-4.674, 7.336, 15.083], [-4.203, 5.581, 15.08], [-3.323, 8.694, 15.083], [-10.002, 8.686, 15.056], [-7.804, 6.44, 15.081], [-2.444, 5.114, 15.063], [-9.562, 6.906, 15.061], [-6.453, 7.788, 15.08], [-5.554, 4.232, 15.08], [-7.339, 11.361, 16.788], [-8.23, 8.24, 16.794], [-1.55, 1.558, 16.786], [1.572, 2.443, 16.787], [-3.776, 3.781, 16.795], [-0.658, 4.67, 16.788], [-6.004, 6.01, 16.802], [-2.883, 6.898, 16.792], [-5.115, 9.132, 16.793], [-6.901, 9.571, 18.511], [-7.793, 6.45, 18.51], [2.901, 3.778, 18.511], [-10.018, 8.678, 18.511], [0.673, 6.001, 18.507], [-0.216, 2.884, 18.508], [-5.562, 4.222, 18.512], [-2.443, 5.112, 18.513], [-4.673, 7.342, 18.516], [-9.564, 6.909, 18.512], [-6.445, 7.8, 18.513], [0.24, 1.118, 18.508], [-8.67, 10.03, 18.508], [-1.989, 3.342, 18.51], [1.131, 4.233, 18.51], [-4.215, 5.571, 18.51], [-1.097, 6.46, 18.511], [-3.325, 8.689, 18.516], [-7.341, 11.357, 20.228], [-8.232, 8.24, 20.229], [-1.547, 1.556, 20.228], [1.57, 2.446, 20.227], [-3.774, 3.782, 20.226], [-0.655, 4.673, 20.228], [-6.005, 6.01, 20.228], [-2.885, 6.9, 20.227], [-5.113, 9.132, 20.229], [-6.903, 9.568, 21.948], [-7.793, 6.451, 21.943], [2.903, 3.777, 21.946], [-10.02, 8.678, 21.948], [0.676, 6.004, 21.944], [-0.216, 2.886, 21.945], [-5.562, 4.222, 21.94], [-2.444, 5.112, 21.946], [-4.673, 7.342, 21.944], [-9.564, 6.908, 21.945], [-6.445, 7.8, 21.944], [0.241, 1.117, 21.946], [-8.673, 10.028, 21.947], [-1.987, 3.342, 21.943], [1.134, 4.236, 21.947], [-4.216, 5.571, 21.94], [-1.097, 6.461, 21.943], [-3.325, 8.691, 21.946], [-7.338, 11.355, 23.667], [-8.235, 8.237, 23.668], [-1.544, 1.557, 23.668], [1.568, 2.449, 23.667], [-3.772, 3.78, 23.662], [-0.655, 4.675, 23.663], [-6.008, 6.013, 23.663], [-2.885, 6.901, 23.653], [-5.114, 9.128, 23.662]]}}], "notes_on_the_results": {"notes": ["in cell 1 the two interfaces together are rich in the semiconductor's anions, as the search could choose among a face's endings and add atoms; a real contact with fewer to draw on could have another barrier", "the search could add or remove atoms at the chemical potentials given, as if from a reservoir, and the interface energy includes what that gained; had the two crystals been their only source, with pure elements left over, the same cells would give 3.32 J/m², or less if those elements reacted in turn", "the calculated gap is 0.2 to 0.4 eV narrower than the measured one"]}, "run_times": ["structure search with the learned potential PET-MAD, 8 runs (166 to 257 atoms): 589 to 918 s each on 16 vCPUs (Intel Xeon).", "r²SCAN relaxation in our DFT code (202 atoms): 400 s on 16 vCPUs (Intel Xeon).", "r²SCAN single point in our DFT code (202 atoms): 1,207 s on 60 vCPUs (Intel Xeon)."]}